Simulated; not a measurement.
{"formula": "Cs3NaCr2Br9", "space_group": "P-3m1", "property": "Bader charges", "method": {"name": "r²SCAN+U+rVV10 (U = 1 eV on Cr), with Bader's analysis of the density", "program": "our DFT code", "known_error": "In our tests on over 100 crystals, our DFT code's and VASP's mean charges of an element differed by 0.01 e in the median, and by about 0.3 e at most, in perchlorates, where our DFT code's match a calculation with all the electrons."}, "notes": ["Sites are numbered by element in the order of the structure's list, and are given only where an element's atoms differ by 0.05 e or more.", "A Bader charge is not an oxidation state: in a salt it's usually smaller, and in an alloy it also counts how the atoms share the space.", "Our own script averages the atoms' charges, and gives any maximum of the density on a bond between two like atoms of a non-metal or metalloid to those atoms.", "The remaining notes are on the crystal's structure and ground state.", "In our tests on five chlorides and bromides, the gap in r²SCAN with a U was up to 1.5 eV too narrow.", "r²SCAN+U+rVV10 can choose the wrong magnetic order, or give one to a crystal that really has none."], "caution": "The crystal's structure or ground state is in some doubt; see the notes after the results.", "structure": {"cell": {"a": 7.563, "c": 9.327}, "sites": [["Cs", "1a", 0, 0, 0], ["Cs", "2d", "1/3", "2/3", 0.3389], ["Na", "1b", 0, 0, 0.5], ["Cr", "2d", "1/3", "2/3", 0.836], ["Br", "3e", 0.5, 0, 0], ["Br", "6i", 0.1741, 0.8259, 0.6825]], "relaxed_in": "r²SCAN+U+rVV10 (U = 1 eV on Cr)", "starting_structure": "a calculated one from the Alexandria database"}, "values": {"mean_charges_e": {"Cs": 0.85, "Na": 0.87, "Cr": 1.41, "Br": -0.69}, "charges_of_unlike_sites_e": {"Br1": -0.68, "Br2": -0.7}, "mean_basin_volumes_Å3": {"Cs": 36.7, "Na": 8.9, "Cr": 11.2, "Br": 35.6}}, "ground_state": {"method": "r²SCAN+U+rVV10", "program": "our DFT code", "energy_above_hull_meV_per_atom": 28, "magnetic_order": "ferromagnetic", "kind_of_order_is_decided_in_this_method": false}, "notes_on_the_results": {"notes": ["The remaining notes are on the crystal's structure and ground state.", "The magnetic order is undecided, since an order that lay near or below parallel spins in rougher runs has no final run on this structure.", "A distortion to a lower symmetry strains the crystal by up to 0.9% and shifts atoms by up to 0.05 Å, which is averaged out in the structure that is given."]}, "run_times": {"this_property": ["Our DFT code, r²SCAN+U+rVV10 single point with Bader charges (30 atoms, 128 k-points, spin-polarised): 8.8 min on 16 vCPUs (Intel Xeon)."]}}